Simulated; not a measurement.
{"formula": "Cu2ZnSnS4", "space_group": "I-4", "property": "an insulator's quasiparticle gap, as photoemission measures it", "method": {"name": "G₀W₀, starting from the crystal as relaxed in r²SCAN", "program": "dft", "settings": {"start": "HSE06"}, "as_run": ["G₀W₀ from HSE06, by the DFT code, on the structure that r²SCAN relaxed in the DFT code, with the screening's full dependence on frequency and without spin–orbit coupling or phonons."], "by_quantity": ["band gap, least direct gap: G₀W₀ from HSE06"], "in_general": "One step of many-body perturbation theory corrects a starting functional's band edges for screened exchange and correlation. Excitons, phonons and spin–orbit coupling, which usually lower absorption edges, are left out. Started from r²SCAN it averaged 0.1 eV above 24 simple solids' measured gaps, and started from HSE06 0.3, scattering by 0.2. Those tests extrapolated the basis, where this calculation takes the DFT code's correction for it, and their errors needn't hold where compact d or f levels form a band edge. The DFT code calculates the quasiparticle levels. Our own scripts extrapolate them in k-points, apply the DFT code's correction for the incomplete basis, interpolate the corrections onto the crystal's denser bands, and for heavy atoms may estimate spin–orbit coupling from its effect in r²SCAN."}, "notes": ["G₀W₀ from HSE06, by the DFT code, on the structure that r²SCAN relaxed in the DFT code, with the screening's full dependence on frequency and without spin–orbit coupling or phonons."], "caution": "Some of these results are doubtful; see the notes after them.", "structure": {"cell": {"a": 5.414, "c": 10.823}, "sites": [["Cu", "2a", 0, 0, 0], ["Cu", "2c", 0, 0.5, 0.25], ["Zn", "2b", 0, 0, 0.5], ["Sn", "2d", 0, 0.5, 0.75], ["S", "8g", 0.2422, 0.2642, 0.3791]], "relaxed_in": "r²SCAN", "starting_structure": "a measured one from the Crystallography Open Database"}, "values": {"band_gap_by_G₀W₀_from_HSE06_in_eV": 1.61, "least_direct_gap_by_G₀W₀_from_HSE06_in_eV": 1.61, "excess_of_the_least_direct_gap_over_the_band_gap_by_G₀W₀_from_HSE06_in_eV": 0}, "notes_on_the_results": {"notes": ["Band gap by G₀W₀: 1.61 eV, direct, at Γ.", "In HSE06, G₀W₀'s two edge states lie 1.31 eV apart. With bare exact exchange in place of HSE06's exchange and correlation they would lie 8.6 eV apart, so screening takes back 7.0 eV. The quasiparticles' weights Z are 0.75 at the top and 0.80 at the bottom.", "Convergence: 75 k-points, with the screening and the empty bands cut off at 100 eV, give an unconverged 1.22 eV between the final edge states. Extrapolating the mesh, from 32 and 75 points, changes that by +0.02 eV. The DFT code's own correction for the incomplete basis, taken from two further runs on that finer mesh, one without it and one with it and with the program's own choice of bands and screening cutoff, changes those states' separation by +0.37 eV. The numerical error is about ±0.25 eV, mostly from the basis. That error's share from the basis isn't measured for this crystal, but is taken as 40% of the correction, and at least 0.25 eV.", "The compact d levels of Cu and Zn converge very slowly with the basis in GW, so where they form a band edge, the gap rests on the DFT code's correction for that basis, and may be off by a few tenths of an eV. But its accuracy isn't established for Zn, where the error may be larger. Spin–orbit coupling changes r²SCAN's gap by under 0.02 eV."], "on_the_method": {"caveats": ["The compact d levels of Cu and Zn converge very slowly with the basis in GW, so where they form a band edge, the gap rests on the DFT code's correction for that basis, and may be off by a few tenths of an eV. But its accuracy isn't established for Zn, where the error may be larger.", "The numerical error is about ±0.25 eV, mostly from the basis. That error's share from the basis isn't measured for this crystal, but is taken as 40% of the correction, and at least 0.25 eV."], "uncertainty_of_the_calculation": {"band gap": "0.25 eV"}}}, "run_times": {"this_calculation": ["G₀W₀@HSE06 quasiparticle energies with their ground state (8 atoms, 32 k-points, 404 bands, 100 eV screening cutoff): 2.4 min on 4 vCPUs (AMD EPYC).", "G₀W₀@HSE06 quasiparticle energies with their ground state (8 atoms, 75 k-points, 404 bands, 100 eV screening cutoff): 55 s on 16 vCPUs (Intel Xeon).", "G₀W₀@HSE06 quasiparticle energies without the basis correction, with their ground state (8 atoms, 75 k-points, 404 bands, 100 eV screening cutoff): 96 s on 16 vCPUs (Intel Xeon).", "G₀W₀@HSE06 quasiparticle energies with the basis correction, with their ground state (8 atoms, 75 k-points, 255 bands, 100 eV screening cutoff): 88 s on 16 vCPUs (Intel Xeon).", "r²SCAN single point with band energies (8 atoms, 128 k-points, bands at 12 k-points): 7 s on 4 vCPUs (AMD EPYC).", "r²SCAN+SOC single point with band energies (8 atoms, 5×5×5 k-mesh, with a search for the band edges over many further k-points): 13 s on 16 vCPUs (Intel Xeon).", "Together these used 77 vCPU-minutes."]}}